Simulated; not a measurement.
{"formula": "BaCa4Se5", "space_group": "C2/m", "property": "Seebeck coefficient against doping and temperature", "of": {"carriers": "holes"}, "method": {"name": "Boltzmann equation at a constant relaxation time, on HSE06's bands with spin–orbit coupling, as our own script fitted them to its levels and r²SCAN's", "program": "The DFT code and BoltzTraP2 26.3.1", "known_error": "In our only tests with gaps over 1 eV in r²SCAN, on three oxides and TiCoSb, whose gaps reach 2.2 eV, it fell short of all 14 measured coefficients, typically by a third. Our checks add no k-points between the lines that a note describes, so a value can occasionally be off by several times what they show, above all where many bands cross near an edge, as in a supercell."}, "notes": ["Each mass is that of one parabolic band with as many holes and the same conductivity or Seebeck coefficient.", "The values without an axis are for grains of all orientations side by side. In so low a symmetry the axes are the conductivity's principal ones, which are found anew at each doping and temperature.", "While one sign of carrier conducts, the coefficient depends on how the relaxation time changes with energy, and not on its length. The second set of values has scattering in proportion to the density of states, which in doped crystals missed measurements by more, nearly always falling short, and sometimes had the wrong sign.", "The highest power factor is sought among the dopings of 10¹⁷ to 10²¹ per cm³ that give the coefficient the carriers' own sign, and leave the Fermi level within 0.5 eV of the gap.", "Doping only moves the Fermi level in the static crystal's bands, which is crude at 10²¹ per cm³. Phonon drag and polarons are left out, and whether the crystal can be so doped or so heated isn't calculated.", "The remaining notes are on the crystal's structure and ground state.", "The gap in r²SCAN+rVV10 is typically 20 to 30% too narrow, by our tests."], "values": {"net_doping_per_cm3": [1e+18, 1e+19, 1e+20, 1e+21], "seebeck_coefficient_microvolt_per_K": {"300 K": [489, 294, 120, 35], "600 K": [582, 384, 196, 67], "900 K": [640, 442, 250, 98]}, "seebeck_coefficient_with_scattering_by_density_of_states_microvolt_per_K": {"300 K": [428, 238, 80, 8], "600 K": [522, 325, 140, 17], "900 K": [574, 376, 185, 33]}, "seebeck_coefficient_by_axis_microvolt_per_K": {"best conducting": {"300 K": [485, 291, 120, 34], "600 K": [580, 383, 196, 66], "900 K": [638, 440, 248, 105]}, "second": {"300 K": [490, 295, 120, 35], "600 K": [581, 384, 196, 71], "900 K": [638, 441, 253, 96]}, "third": {"300 K": [494, 298, 121, 34], "600 K": [584, 386, 198, 65], "900 K": [643, 445, 248, 93]}}, "conductivity_over_relaxation_time_1e18_per_ohm_m_s": {"300 K": [0.042, 0.42, 4.0, 29], "600 K": [0.038, 0.38, 3.7, 27], "900 K": [0.034, 0.34, 3.3, 25]}, "conductivity_over_relaxation_time_by_axis_1e18_per_ohm_m_s": {"best conducting": {"300 K": [0.044, 0.43, 4.1, 29], "600 K": [0.039, 0.39, 3.8, 28], "900 K": [0.035, 0.35, 3.4, 26]}, "second": {"300 K": [0.042, 0.42, 4.0, 28], "600 K": [0.038, 0.38, 3.7, 27], "900 K": [0.034, 0.34, 3.3, 26]}, "third": {"300 K": [0.04, 0.4, 4.0, 28], "600 K": [0.038, 0.37, 3.6, 27], "900 K": [0.034, 0.34, 3.3, 25]}}, "fermi_level_below_the_valence_band_top_eV": {"300 K": [-0.08, -0.01, 0.08, 0.31], "600 K": [-0.22, -0.09, 0.04, 0.3], "900 K": [-0.38, -0.2, -0.01, 0.27]}, "conductivity_mass_in_electron_masses": {"300 K": [0.67, 0.68, 0.7, 0.99], "600 K": [0.73, 0.74, 0.77, 1.0], "900 K": [0.82, 0.83, 0.85, 1.1]}, "seebeck_mass_in_electron_masses": {"300 K": [0.97, 0.97, 0.97, 1.2], "600 K": [0.99, 0.99, 1.0, 1.2], "900 K": [1.0, 1.0, 1.1, 1.2]}, "highest_power_factor_over_relaxation_time_1e10_W_per_m_K2_s": {"300 K": 5.9, "600 K": 15, "900 K": 27}, "doping_at_that_power_factor_per_cm3": {"300 K": 7e+19, "600 K": 2e+20, "900 K": 4e+20}, "seebeck_coefficient_at_that_power_factor_microvolt_per_K": {"300 K": 143, "600 K": 142, "900 K": 142}, "gap_of_these_bands_eV": 2.7}, "structure": {"cell": {"a": 14.204, "b": 4.271, "c": 10.528, "beta": 119.5}, "sites": [["Ba", "2a", 0, 0, 0], ["Ca", "4i", 0.2003, 0, 0.7922], ["Ca", "4i", 0.4026, 0, 0.5984], ["Se", "2c", 0, 0, 0.5], ["Se", "4i", 0.2058, 0, 0.3143], ["Se", "4i", 0.3904, 0, 0.1106]], "relaxed_in": "r²SCAN+rVV10", "starting_structure": "a calculated one from the Alexandria database"}, "ground_state": {"method": "r²SCAN+rVV10", "program": "dft", "energy_above_hull_meV_per_atom": 38, "magnetic_order": "none"}, "notes_on_the_results": {"notes": ["The bands are r²SCAN's, corrected by a fit to HSE06's own levels at 41 k-points. Near the edges the fit misses a point that is left out of it by about 5 meV, on average.", "The bands have a gap of 2.70 eV, against a gap of 2.26 eV in r²SCAN with spin–orbit coupling.", "Within 0.3 eV of their top, the valence bands have maxima at Γ (one valley, shared by 2 bands).", "The sums count the calculated bands' states within 1.2 eV of the band edges, with BoltzTraP2's limit on the Fermi function's argument (fd._FD_XMAX) set to 60. For the second set, our script finds the mean squared velocity at each energy in bins of 0.005 meV, on up to eight randomly shifted k-meshes.", "BoltzTraP2 interpolated the bands from 1,194 k-points that symmetry leaves distinct, and misses further points near the edges by about 1 meV. The crystal's lattice planes lie up to 9.2 Å apart, so each k-point near a band edge was put on a line of 12 across the zone, at right angles to those planes. As a check, the sums were repeated with lines of half as many, and with a Fourier series that is smoother from one line to the next, each time with other random shifts. That changes the given tables of Seebeck coefficients and conductivities by 4% or less, with a coefficient's size taken as at least 86 μV/K and at most 500."]}, "run_times": {"this_property": ["r²SCAN single point, 2 runs (10 atoms): 10 s (36 k-points) and 22 s (144 k-points) on 4 vCPUs (AMD EPYC).", "r²SCAN single point with band energies (10 atoms, 36 k-points, bands at 86 k-points): 16 s on 16 vCPUs (AMD EPYC).", "r²SCAN single point with band energies (10 atoms, 36 k-points, bands at 55 k-points): 27 s on 4 vCPUs (AMD EPYC).", "r²SCAN+SOC single point with band energies, 7 runs (10 atoms, 36 k-points): from 22 s (bands at 11 k-points) to 63 s (bands at 77 k-points) on 16 vCPUs (Intel Xeon), summing to 4.3 min.", "Gaussian-process model of a hybrid's correction to the bands, 3 runs: 1 to 2 s each on 4 vCPUs (AMD EPYC), summing to 5 s.", "HSE06+SOC single point with band energies, 3 runs (10 atoms, 24 k-points, light settings): from 68 s (bands at 12 k-points) to 3.6 min (bands at 9 k-points) on 16 vCPUs, summing to 6.5 min.", "r²SCAN+SOC single point with band energies, 7 runs (10 atoms, 36 k-points): from 42 s (bands at 112 k-points) to 80 s (bands at 111 k-points) on 16 vCPUs (Intel Xeon), summing to 7.1 min.", "BoltzTraP2, band interpolation and Boltzmann transport, 3 runs (10 atoms, 10 bands): from 15 s (949 irreducible k-points) to 18 s (1,194 irreducible k-points) on 4 vCPUs (AMD EPYC), summing to 50 s.", "BoltzTraP2, band interpolation and search for valleys (10 atoms, 10 bands, 420 irreducible k-points): 4 s on 4 vCPUs (AMD EPYC).", "Together these used 5.0 vCPU-hours."]}}